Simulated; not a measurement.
{"formula": "Hf6IrSn2", "space_group": "P-62m", "property": "Bader charges", "method": {"name": "r²SCAN, with Bader's analysis of the density", "program": "our DFT code", "known_error": "In our tests on over 100 crystals, our DFT code's and VASP's mean charges of an element differed by 0.01 e in the median, and by about 0.3 e at most, in perchlorates, where our DFT code's match a calculation with all the electrons."}, "notes": ["Sites are numbered by element in the order of the structure's list, and are given only where an element's atoms differ by 0.05 e or more.", "A Bader charge is not an oxidation state: in a salt it's usually smaller, and in an alloy it also counts how the atoms share the space.", "Our own script averages the atoms' charges, and gives any maximum of the density on a bond between two like atoms of a non-metal or metalloid to those atoms.", "Electrons between the atoms, as in an electride, count as an atom's unless the density has a maximum there.", "The values leave out spin–orbit coupling."], "values": {"mean_charges_e": {"Hf": 1.03, "Ir": -2.8, "Sn": -1.69}, "charges_of_unlike_sites_e": {"Hf1": 0.93, "Hf2": 1.13}, "mean_basin_volumes_Å3": {"Hf": 17.7, "Ir": 27.2, "Sn": 28.7}}, "structure": {"cell": {"a": 7.985, "c": 3.453}, "sites": [["Hf", "3f", 0.3942, 0, 0], ["Hf", "3g", 0.7474, 0, 0.5], ["Ir", "1a", 0, 0, 0], ["Sn", "2d", "1/3", "2/3", 0.5]], "relaxed_in": "r²SCAN", "starting_structure": "a calculated one from the Alexandria database"}, "ground_state": {"method": "r²SCAN", "program": "our DFT code", "energy_above_hull_meV_per_atom": 0, "magnetic_order": "none"}, "run_times": {"this_property": ["Our DFT code, r²SCAN single point with Bader charges (9 atoms, 686 k-points): 59 s on 4 vCPUs (AMD EPYC)."]}}